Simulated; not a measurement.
{"formula": "Li2Mn3CrO8", "space_group": "C2/m", "property": "band gap", "method": {"name": "HSE06, without phonons or spin–orbit coupling", "program": "dft", "known_error": "In our tests on 44 magnetic insulators of 3d metals, HSE06 missed the measured gap, mostly an edge of absorption, by 0.7 eV on average, and was usually too wide."}, "notes": ["The least direct gap is taken within one spin.", "HSE06's band edges were sought on its k-mesh, at points where the ground state's bands lie at or near their edges, and where its own levels pointed to a narrower gap. So a place that symmetry doesn't fix is usually taken from those bands, and is only rough.", "Coordinates of k are in the reciprocal axes of the conventional cell.", "The remaining notes are on the crystal's structure and ground state.", "r²SCAN+U can choose the wrong magnetic order, or give one to a crystal that really has none."], "caution": "The crystal's structure or ground state is in some doubt; see the notes after the results.", "structure": {"cell": {"a": 10.078, "b": 5.715, "c": 5.781, "beta": 123.14}, "sites": [["Li", "4i", 0.3865, 0, 0.133], ["Mn", "2a", 0, 0, 0], ["Mn", "4f", 0.25, 0.25, 0.5], ["Cr", "2c", 0, 0, 0.5], ["O", "4i", 0.2367, 0, 0.71], ["O", "4i", 0.2592, 0, 0.2929], ["O", "8j", 0.024, 0.2283, 0.2667]], "relaxed_in": "r²SCAN+U (U = 1.7 eV on Mn and 1 eV on Cr)", "starting_structure": "a guess, made by putting other elements into another crystal's structure, and relaxing or resizing it with learned potentials"}, "values": {"band_gap_eV": 2.01, "gap_type": "indirect", "valence_top_at": "Γ", "conduction_bottom_at": "zone-boundary point k = (1, 0, 0)", "least_direct_gap_eV": 2.48, "least_direct_gap_at": "near k = (0.7, 0.38, −0.45)", "sizes_of_the_largest_moments_within_atomic_spheres_μB": {"Mn": 3.34, "Cr": 2.43}}, "ground_state": {"method": "r²SCAN+U", "program": "dft", "energy_above_hull_meV_per_atom": 0, "band_gap_eV": 0.72, "magnetic_order": "ferrimagnetic"}, "notes_on_the_results": {"notes": ["Both edges belong to the majority spin.", "The remaining notes are on the crystal's structure and ground state.", "In rougher runs, whose k-points may differ, another magnetic order lies only 3.6 meV per Mn or Cr atom above the one that is given, and has a gap in r²SCAN+U that is about 0.4 eV wider."]}, "run_times": {"this_property": ["HSE06 single point with band energies (14 atoms, 48 k-points, bands at 3 k-points, spin-polarised): 42 s on 16 vCPUs (Intel Xeon)."]}}